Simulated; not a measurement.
{"formula": "Ba4InN", "space_group": "Cmcm", "property": "magnetic ground state among collinear orders", "method": {"name": "r²SCAN+rVV10", "program": "dft", "known_error": "On metals with no moment on V to Ni or in an f shell in our tests, it told rightly whether a magnet has a net moment or is an antiferromagnet in 4 of 7, gave moments to 7 of 18 that have no magnetic order, and made weak magnets' moments several times too large. Its competing phases and elements may have used any of our builds. Put on one zero, their energies agreed within 0.13 meV per atom in nine of ten, but about one magnetic run in fifty ended in another state."}, "notes": ["The moments are spins alone, and a site's is that within a sphere whose radius is about 0.4 of its atom's shortest bond.", "The polarisation is averaged over about 0.1 eV.", "r²SCAN+rVV10 can give a metal moments that are too large, or that the real one lacks, and can choose the wrong order."], "caution": "Some of these results are doubtful; see the notes after them.", "values": {"magnetic_order": "ferromagnetic", "kind_of_order_is_decided_in_this_method": true, "net_moment_μB_per_formula_unit": 0.13, "magnetisation_T": 0.006, "site_moments_μB": {"In": -0.22}, "spin_polarisation_at_fermi_level_percent": 74, "list_of_orders": [{"order": "parallel spins", "energy_meV_per_magnetic_atom": 0}, {"order": "spins opposed in all of the In–In pairs at 5.75 Å", "energy_meV_per_magnetic_atom": 23}, {"order": "no moments", "energy_meV_per_magnetic_atom": 68}]}, "structure": {"cell": {"a": 5.613, "b": 20.9, "c": 7.799}, "sites": [["Ba", "4a", 0, 0, 0], ["Ba", "4c", 0, 0.4177, 0.25], ["Ba", "8f", 0, 0.1782, 0.5016], ["In", "4c", 0, 0.6016, 0.25], ["N", "4c", 0, 0.9007, 0.25]], "relaxed_in": "r²SCAN+rVV10", "starting_structure": "a calculated one from the Alexandria database"}, "ground_state": {"method": "r²SCAN+rVV10", "program": "dft", "energy_above_hull_meV_per_atom": 15}, "notes_on_the_results": {"notes": ["By their coarse meshes of k-points, the list's energies can be several meV off.", "This is the lowest state found from ten collinear starts. The list's distances and energies, per In, are from rougher runs with fewer k-points, on the structure relaxed from parallel spins. With the two compared states relaxed and with the full k-points, the best other state lies 20 meV per In higher."]}}